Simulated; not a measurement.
{"formula": "YVO3", "space_group": "P2_1/c", "property": "relaxed structure and formation energy", "method": {"name": "r²SCAN+U (U = 1 eV on V)", "program": "dft", "known_error": "On oxides and halides with a U in our tests, it missed measured formation enthalpies by 0.03 eV per atom and volumes by 1% on average."}, "notes": ["A learned potential took the relaxation's first steps, and DFT finished it. No distortion of lower symmetry was looked for, except any that an order of spins or orbitals brings, so the crystal may be unstable against one.", "The hull is built from a list of measured and predicted phases of these elements, in the same method. Most of those were relaxed by a learned potential and then loosely by DFT, which in a few left the potential's cell as it was.", "The energies of the metals with a U, and of O₂, F₂ and Cl₂, each have a shift that is fitted to measured formation enthalpies.", "A label such as V1 counts that element's sites, in the structure's order.", "The formation energy is relative to hcp Y (ferromagnetic in r²SCAN, unlike the real metal; the moments lower that metal by about 40 meV per Y atom), V's fitted energy and O₂'s fitted energy.", "In our tests on oxides, the gap in r²SCAN with a U missed measured ones by 0.5 eV on average, and was about as often too wide as too narrow.", "r²SCAN+U can choose the wrong magnetic order, or give one to a crystal that really has none.", "With a U, an order of the d orbitals can distort a crystal far more than it really does."], "caution": "Some of these results are doubtful; see the notes after them.", "values": {"formation_energy_eV_per_atom": -3.288, "energy_above_hull_meV_per_atom": 0, "band_gap_eV": 1.34, "gap_is_direct": false, "least_direct_gap_eV": 1.36, "density_g_per_cm3": 5.55, "volume_Å3_per_atom": 11.24, "magnetic_order": "antiferromagnetic", "kind_of_order_is_decided_in_this_method": true, "net_moment_μB_per_formula_unit": 0.0, "dimensions_of_bonding": 3, "is_polar": false, "nearest_neighbours_Å": {"V–O": 1.98, "Y–O": 2.25}, "neighbours": {"Y": "8 O at 2.25 to 2.67 Å [1 more O at 3.18 Å]", "V1": "6 O (2 at 1.98, 2 at 1.99 and 2 at 2.08 Å) [VO₆ octahedron]", "V2": "6 O (2 at 1.98, 2 at 2.00 and 2 at 2.06 Å) [VO₆ octahedron]", "O1": "2 V at 1.98 and 2.08 Å and 3 Y (1 at 2.27, 1 at 2.49 and 1 at 2.66 Å)", "O2": "2 V at 1.98 and 1.99 Å (143° apart) and 2 Y at 2.25 and 2.31 Å", "O3": "2 V at 2.00 and 2.06 Å (144° apart) and 3 Y (1 at 2.28, 1 at 2.48 and 1 at 2.67 Å)"}, "shortest_distances_of_other_pairs_Å": {"Y–V": 3.07, "Y–Y": 3.72, "V–V": 3.76}, "lowest_mixture_of_other_formulas": [{"formula": "Y3VO6", "space_group": "R-3", "share_of_atoms": 0.667, "formation_energy_eV_per_atom": -3.6, "structure_is_from": "Alexandria"}, {"formula": "V2O3", "space_group": "C2/c", "share_of_atoms": 0.333, "formation_energy_eV_per_atom": -2.517, "structure_is_from": "the Materials Project"}], "energy_above_that_mixture_meV_per_atom": -49}, "measured": ["Measured at an unlisted temperature, in space group Pnma: a = 5.589 Å, b = 7.550 Å and c = 5.282 Å (Physical Review B 65, 1741121, 2002; COD 1531189). The relaxed volume is 0.8% larger. The relaxed crystal is less symmetric than the measured one: its cell's shape differs by strains of up to 0.8%, and its atoms are displaced by up to 0.07 Å.", "The measured band gap is about 1.5 eV, at 10 K, from the onset of optical conductivity, on a single crystal, taken here to be of the form with space group Pnma (Fujioka et al., arXiv:0803.3862, 2008).", "The measured optical gap is 1.6 eV, at a low temperature, by spectroscopic ellipsometry, on a single crystal, taken here to be of the form with space group Pnma (Tsvetkov et al., arXiv:cond-mat/0308224, 2003).", "The measured magnetic order is antiferromagnetic, in a G-type pattern, at 10 K, by neutron diffraction, on a single crystal (Reehuis et al., arXiv:cond-mat/0604305, 2006).", "The measured ordered moment of its V atoms is 1.72 μB, at 10 K, by neutron diffraction, on a single crystal (Reehuis et al., arXiv:cond-mat/0604305, 2006).", "The measured direction of the moments is along the 7.55 Å axis, at 10 K, by neutron diffraction, on a single crystal (Reehuis et al., arXiv:cond-mat/0604305, 2006).", "The measured top of the magnon band is about 35 meV, at 5 K, by inelastic neutron scattering, on a powder (Tao et al., Physical Review B, 2022).", "A measured gap includes the effects of vibrations and of spin–orbit coupling, which usually narrow it, and an optical one is lower again by the exciton's binding. Where the gap is indirect, a value that isn't said to be direct or indirect may be the lowest direct gap.", "A real order can be non-collinear, or repeat over a longer distance than any of the few arrangements that are calculated.", "An ordered moment that is measured by neutrons includes the orbital part, and in an antiferromagnet is lowered by zero-point fluctuations of the spins, while a calculated one is the spin within a sphere.", "Measured on YVO3 (orthorhombic perovskite, G-type spin and C-type orbital order, Pnma): band gap 1.5 eV (single crystal, 10 K, reflectivity with Kramers-Kronig analysis).", "Measured on YVO3 (perovskite, Pnma): band gap 1.7 eV (single crystal, RIXS at O K edge).", "Measured on YVO3 (Pnma): volume 11.14 Å³/atom (diffraction)."], "structure": {"cell": {"a": 7.526, "b": 5.284, "c": 5.652, "beta": 90.08}, "sites": [["Y", "4e", 0.2501, 0.0213, 0.4293], ["V", "2a", 0, 0, 0], ["V", "2b", 0.5, 0, 0], ["O", "4e", 0.0561, 0.1954, 0.6898], ["O", "4e", 0.2502, 0.6117, 0.5394], ["O", "4e", 0.4417, 0.185, 0.7016]], "relaxed_in": "r²SCAN+U (U = 1 eV on V)", "before_relaxation": {"source": "a measured one from the Crystallography Open Database", "space_group": "Pnma", "cell": {"a": 5.589, "b": 7.55, "c": 5.282}, "sites": [["Y", "4c", 0.0706, 0.25, 0.4786], ["V", "4a", 0, 0, 0], ["O", "4c", 0.4614, 0.25, 0.6124], ["O", "8d", 0.2004, 0.5571, 0.6869]]}}, "notes_on_the_results": {"notes": ["The crystal's structure is within 0.1 Å of space group Pnma.", "The crystal's relaxation began in space group Pnma with 20 atoms in the primitive cell, and didn't keep that symmetry.", "Learned potentials relaxed some other structures of this formula and put them higher, and DFT didn't calculate them. The nearest are in space groups P6_3cm and P6_3/mmc, and are estimated to lie about 115 and 125 meV per atom higher.", "Occupations of the d shells' natural orbitals, out of 1 for each spin, with U = 1 eV on V: V2, majority 0.97, 0.96, 0.28, 0.22, 0.15 and minority 0.23, 0.20, 0.11, 0.09, 0.08; V1, majority 0.98, 0.96, 0.28, 0.21, 0.16 and minority 0.23, 0.20, 0.12, 0.09, 0.07.", "The electrons with a U may settle in several states, and this is the lowest that a search found in this cell. The orbitals with a U have less symmetry than the starting structure, and the atoms were free to follow.", "The band gap is indirect, from the zone-boundary point k = (0, 0, 0.5) to the zone-boundary point k = (0, 0.5, 0.5). The least direct gap lies at the zone-boundary point k = (0, 0.5, 0.5). Here k is in the reciprocal axes of the conventional cell."]}, "run_times": {"relaxation_and_ground_state": ["r²SCAN+U single point, 10 runs (20 atoms): from 7 s (90 k-points, light settings) to 4.7 min (36 k-points, spin-polarised) on 4 vCPUs, summing to 17 min.", "r²SCAN+U single point, 34 runs (spin-polarised): from 17 s (20 atoms, 32 k-points, light settings) to 11 min (40 atoms, 50 k-points, light settings) on 16 vCPUs, summing to 2.1 h.", "r²SCAN+U single point (80 atoms, 32 k-points, spin-polarised, light settings): 12 min on 32 vCPUs (AMD EPYC).", "r²SCAN+U search for the lowest filling of the orbitals, 3 runs (20 atoms, spin-polarised, light settings): from 30 s to 3.9 min (both of those: 18 k-points) on 4 vCPUs, summing to 6.3 min.", "r²SCAN+U search for the lowest filling of the orbitals (20 atoms, 12 k-points, spin-polarised, light settings): 27 s on 16 vCPUs (Intel Xeon).", "r²SCAN+U relaxation, 7 runs (spin-polarised): from 2.0 min (40 atoms, 24 k-points, 5 steps) to 23 min (20 atoms, 80 k-points, 12 steps) on 16 vCPUs, summing to 47 min.", "r²SCAN+U relaxation, 11 runs (20 atoms, spin-polarised): from 2.9 min (90 k-points, 7 steps) to 23 min (80 k-points, 11 steps) on 4 vCPUs, summing to 1.8 h.", "r²SCAN+U relaxation, with its SCF unconverged (20 atoms, 80 k-points, spin-polarised): 15 min on 4 vCPUs (Intel Xeon).", "r²SCAN+U single point with band energies, 2 runs (20 atoms, 160 k-points, spin-polarised): 60 s (bands at 154 k-points) and 2.1 min (bands at 74 k-points) on 16 vCPUs (Intel Xeon).", "Together these used 63 vCPU-hours."]}}